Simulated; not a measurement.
{"formula": "YNi2Si2", "space_group": "P4/nmm", "property": "orbital make-up of the electronic states", "method": {"name": "r²SCAN, with Löwdin's projections of the states", "program": "our DFT code", "known_error": "In our tests on 61 crystals, our DFT code and VASP agreed within 0.05 eV on a centre and 1 point on a share nine times in ten, but another choice of orbitals often changes a share by 10 to 60% of itself, and typically moves a centre by 0.1 eV, or by 0.3 for an early metal's d and 0.7 for a metal's p."}, "notes": ["Our DFT code projects the states on free atoms' orbitals, made orthogonal by Löwdin's method, and our own script averages over energy, so counts and shares are approximate.", "A shell's centre is the mean energy of the middle 80% of its filled states, over all its element's atoms, and its marks are the means around their 10% and 90% points. Its count includes its share of the bonds, so a formally empty shell has one too.", "Energies are from the Fermi level, and states are counted down to −12 eV, or −17 for Y 4d and Si 3p. A shell may have gaps between its marks, so its centre is a mean and needn't be a level. Weight in a distant band can pull a mark far out, and the centre too.", "Densities of states are of both spins, and are converged to about 5%, except beside narrow peaks and in dips. Those at the Fermi level are averaged over about 0.1 eV, so beside a steep edge they take in its tail.", "The rest of the states lies in shells that aren't named, such as most elements' outer s, or in no orbital, as between the atoms. Most metals' empty p shells aren't projected on, so their neighbours' counts and shares take in part of that weight.", "The d shell of Y is wide enough to take in part of the neighbours' states, so its weight in the filled states and at the Fermi level can be too high."], "structure": {"origin_choice": 2, "cell": {"a": 3.93, "c": 9.486}, "sites": [["Y", "2c", 0.25, 0.25, 0.2506], ["Ni", "2a", 0.75, 0.25, 0], ["Ni", "2c", 0.25, 0.25, 0.626], ["Si", "2b", 0.75, 0.25, 0.5], ["Si", "2c", 0.25, 0.25, 0.8711]], "relaxed_in": "r²SCAN", "starting_structure": "a calculated one from the Alexandria database"}, "values": {"filled_shells": {"Y 4d": {"electrons_per_atom": 2.3, "centre_eV": -2.93, "lower_mark_eV": -8.0, "upper_mark_eV": -0.4}, "Ni 3d": {"electrons_per_atom": 8.9, "centre_eV": -2.44, "lower_mark_eV": -4.0, "upper_mark_eV": -1.1}, "Si 3p": {"electrons_per_atom": 3.0, "centre_eV": -3.67, "lower_mark_eV": -6.8, "upper_mark_eV": -0.9}}, "states_at_the_fermi_level_per_eV_per_atom": 0.5, "mean_states_per_eV_per_atom_in_ranges_from_the_fermi_level": {"−1.5 to 0 eV": 0.64, "−0.3 to 0 eV": 0.55, "0 to 0.3 eV": 0.43, "0 to 1.5 eV": 0.34}, "shares_at_the_fermi_level_percent": {"Ni 3d": 41, "Si 3p": 25, "Y 4d": 25, "the rest": 9}, "states_at_the_fermi_level_per_eV_per_atom_of_its_element": {"Y 4d": 0.61, "Ni 3d": 0.52, "Si 3p": 0.32}}, "ground_state": {"method": "r²SCAN", "program": "our DFT code", "energy_above_hull_meV_per_atom": 0, "magnetic_order": "none"}, "notes_on_the_results": {"notes": ["Within 1.5 eV of the Fermi level the density of states, per eV and atom and averaged over about 0.1 eV, is highest (0.91) at the lower end of that range. Within 1.5 eV of the Fermi level it is lowest (0.26) at the upper end of that range."]}, "run_times": {"this_property": ["Our DFT code, r²SCAN single point with density of states (10 atoms, 324 k-points, 2,023-point k-mesh for the density of states): 13 s on 16 vCPUs (AMD EPYC)."]}}